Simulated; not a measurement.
{"formula": "Cs3Bi2F9", "space_group": "P321", "property": "effective masses", "method": {"name": "r²SCAN without spin–orbit coupling or phonons, as the bare bands' conductivity masses, averaged over each edge's carriers at 300 K", "program": "The DFT code and BoltzTraP2 26.3.1"}, "notes": ["A carrier's mass is the harmonic mean over directions.", "The distance to the next band is the least at one k-point, among the states within 0.1 eV of the edge.", "Spin–orbit coupling on its heavy atoms can change the masses markedly.", "The remaining notes are on the crystal's structure and ground state.", "Without spin–orbit coupling, the gap in r²SCAN of a compound of Pb, Bi or Po can be far wider than the real one, as it is in PbTe and Bi₂Te₃.", "With spin–orbit coupling a gap in r²SCAN is usually too narrow, so it needn't be nearer the real one than the gap without."], "caution": "Some of these results are doubtful; see the notes after them.", "structure": {"cell": {"a": 7.107, "c": 8.028}, "sites": [["Cs", "1a", 0, 0, 0], ["Cs", "2d", "1/3", "2/3", 0.3727], ["Bi", "2d", "1/3", "2/3", 0.8653], ["F", "3e", 0.4095, 0, 0], ["F", "6g", 0.124, 0.7148, 0.7021]], "relaxed_in": "r²SCAN", "starting_structure": "a calculated one, made by putting other elements into a structure from the Materials Project or the Crystallography Open Database and relaxing it with the learned potential PET-OMat"}, "values": {"electron_mass_mₑ": 3.9, "electron_masses_by_direction_mₑ": {"in the ab plane": 3.2, "along c": 6.6}, "electron_density_of_states_mass_mₑ": 6.8, "effective_density_of_conduction_states_at_300_K_per_cm3": 4.5e+20, "conduction_bottom_at": "K", "distance_to_the_next_conduction_band_eV": 0.01, "hole_mass_mₑ": 1.5, "hole_masses_by_direction_mₑ": {"in the ab plane": 1.1, "along c": 5.8}, "hole_density_of_states_mass_mₑ": 1.7, "effective_density_of_valence_states_at_300_K_per_cm3": 5.6e+19, "valence_top_at": "Γ", "distance_to_the_next_valence_band_eV": 1.48}, "ground_state": {"method": "r²SCAN", "program": "dft", "energy_above_hull_meV_per_atom": 37, "magnetic_order": "none"}, "notes_on_the_results": {"on_the_method": {"known_error": "We have no test on bands as narrow as its electrons', whose masses depend strongly on the functional, and whose real carriers often hop as small polarons."}}, "run_times": {"this_property": ["r²SCAN single point with band energies (14 atoms, 36 k-points, bands at 24 k-points): 16 s on 4 vCPUs (Intel Xeon).", "r²SCAN single point with band energies, 4 runs (14 atoms, 36 k-points): from 16 s (bands at 147 k-points) to 28 s (bands at 320 k-points) on 16 vCPUs (AMD EPYC), summing to 87 s.", "BoltzTraP2, band interpolation and Boltzmann transport (14 atoms, 5 bands, 246 irreducible k-points): 3 s on 4 vCPUs (AMD EPYC).", "Together these used 24 vCPU-minutes."]}}